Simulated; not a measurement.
{"formula": "CrRhPt2", "space_group": "I4/mmm", "property": "electric field gradients and quadrupole couplings", "method": {"name": "r²SCAN", "program": "dft", "known_error": "These runs use the DFT code's usual PAW data, as the ground state did."}, "notes": ["The gradients are for atoms at rest. Vzz is the tensor's principal value of largest size.", "Spin–orbit coupling is left out, which can move the gradients at and beside Pt. In our tests it moved some heavy elements' by next to nothing, and Bi's in Bi₂Se₃ by over half.", "We haven't compared a gradient at Pt with measurement, so the known error doesn't cover it.", "The gradients are those of the magnetic state, whose order, uneven filling of the orbitals or slight distortion can give a site a gradient or an asymmetry that the structure's symmetry forbids. Where it makes a site's atoms differ, the largest is given.", "The remaining notes are on the crystal's structure and ground state.", "r²SCAN puts the magnetic metals Cr, Fe and Co too low in energy beside many of their compounds, so one that has been made can seem unstable, most of all where that element is among its competing phases.", "r²SCAN can give a metal moments that are too large, or that the real one lacks, and can choose the wrong order."], "caution": "Some of these results are doubtful; see the notes after them.", "structure": {"cell": {"a": 3.84, "c": 7.822}, "sites": [["Cr", "2a", 0, 0, 0], ["Rh", "2b", 0, 0, 0.5], ["Pt", "4d", 0, 0.5, 0.25]], "relaxed_in": "r²SCAN", "starting_structure": "a calculated one from the Alexandria database"}, "values": {"sites": {"Cr": {"Vzz_1e21_V_per_m2": null}, "Rh": {"Vzz_1e21_V_per_m2": -4.41, "asymmetry": 0.0}, "Pt": {"Vzz_1e21_V_per_m2": 3.47, "asymmetry": 0.0, "Vzz_axis": "along c"}}}, "ground_state": {"method": "r²SCAN", "program": "dft", "energy_above_hull_meV_per_atom": 47, "magnetic_order": "antiferromagnetic"}, "notes_on_the_results": {"notes": ["In 10²¹ V/m², Vzz comes out as +0.31 (asymmetry 0.00) at Cr. That isn't given as a value, since it changes much with the k-points.", "By Löwdin's projections in the DFT code, Pt's d orbitals hold 8.90 electrons, and dxy + dx²−y² − (dxz + dyz)/2 − dz² is −0.03, with z along the axis of Vzz. These counts move charge from anions to cations, so they compare only between sites with like neighbours, and to about 0.03 electron. A positive imbalance makes Vzz more positive, but uneven p orbitals, which aren't counted, often outweigh it.", "The gradient at Pt is what is left of large parts that cancel.", "At Rh, a coarser mesh of k-points may change the gradient by up to a quarter, or by 0.04 × 10²¹ V/m² where it is small.", "The remaining notes are on the crystal's structure and ground state.", "Another structure of this formula, one from OQMD in space group P4/mmm, lies 25 meV per atom below the crystal."]}, "run_times": {"this_property": ["r²SCAN single point with electric field gradients, 3 runs (8 atoms, 3,388 k-points, spin-polarised): 43 to 74 s each on 16 vCPUs (Intel Xeon), summing to 2.9 min.", "r²SCAN search for the lowest filling of the orbitals with electric field gradients (8 atoms, 3,388 k-points, spin-polarised): 72 s on 16 vCPUs (Intel Xeon).", "r²SCAN single point with electric field gradients on a coarser k-mesh as a check, 3 runs (8 atoms, 1,568 k-points, spin-polarised): 54 s to 2.5 min each on 4 vCPUs (Intel Xeon), summing to 4.9 min.", "r²SCAN search for the lowest filling of the orbitals with electric field gradients on a coarser k-mesh as a check (8 atoms, 1,568 k-points, spin-polarised): 2.9 min on 4 vCPUs (Intel Xeon).", "r²SCAN single point (8 atoms, 810 k-points, spin-polarised): 2.3 min on 4 vCPUs (Intel Xeon).", "Together these used 1.8 vCPU-hours."]}}